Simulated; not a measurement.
{"formula": "CmFePO", "space_group": "P4/nmm", "property": "orbital make-up of the electronic states", "method": {"name": "r²SCAN, with Löwdin's projections of the states", "program": "our DFT code", "known_error": "In our tests on 61 crystals, our DFT code and VASP agreed within 0.05 eV on a centre and 1 point on a share nine times in ten, but another choice of orbitals often changes a share by 10 to 60% of itself, and typically moves a centre by 0.1 eV, or by 0.3 for an early metal's d and 0.7 for a metal's p."}, "notes": ["Our DFT code projects the states on free atoms' orbitals, made orthogonal by Löwdin's method, and our own script averages over energy, so counts and shares are approximate.", "A shell's centre is the mean energy of the middle 80% of its filled states, over all its element's atoms, and its marks are the means around their 10% and 90% points. Its count includes its share of the bonds, so a formally empty shell has one too.", "What a shell has below the lowest energy that is counted, as in the 2s bands of N, O and F, is left out, so its count can be short.", "Energies are from the Fermi level, and states are counted down to −12 eV. A shell may have gaps between its marks, so its centre is a mean and needn't be a level. Weight in a distant band can pull a mark far out, and the centre too.", "In reality the 5f states of Cm are much changed by spin–orbit coupling and by correlation, which are left out, so their figures are only a rough guide.", "Densities of states are of both spins, and are converged to about 5%, except beside narrow peaks and in dips. Those at the Fermi level are averaged over about 0.1 eV, so beside a steep edge they take in its tail.", "The rest of the states lies in shells that aren't named, such as most elements' outer s, or in no orbital, as between the atoms. Most metals' empty p shells aren't projected on, so their neighbours' counts and shares take in part of that weight.", "The d shell of Cm is wide enough to take in part of the neighbours' states, so its weight in the filled states and at the Fermi level can be too high.", "The remaining notes are on the crystal's structure and ground state.", "Nearly all the compounds of Cm from which the hull is built are copies of like elements' compounds, so a missing competing phase is likelier than usual.", "In square sheets of Fe in tetrahedra, r²SCAN gives moments that are too large, and often a gap. Real crystals with such sheets are mostly metals, with smaller moments or, as in FeSe and LiFeAs, no magnetic order.", "r²SCAN can give a metal moments that are too large, or that the real one lacks, and can choose the wrong order."], "caution": "The crystal's structure or ground state is in some doubt; see the notes after the results.", "values": {"filled_shells": {"Cm 6d": {"electrons_per_atom": 1.5, "centre_eV": -4.65, "lower_mark_eV": -7.9, "upper_mark_eV": -1.9}, "Cm 5f": {"electrons_per_atom": 7.1, "centre_eV": -2.91, "lower_mark_eV": -4.3, "upper_mark_eV": -2.3}, "Fe 3d": {"electrons_per_atom": 6.8, "centre_eV": -2.96, "lower_mark_eV": -5.1, "upper_mark_eV": -0.9}, "P 3p": {"electrons_per_atom": 3.9, "centre_eV": -3.99, "lower_mark_eV": -5.9, "upper_mark_eV": -1.5}, "O 2p": {"electrons_per_atom": 4.7, "centre_eV": -4.64, "lower_mark_eV": -5.8, "upper_mark_eV": -2.5}}, "states_at_the_fermi_level_per_eV_per_atom": 0.035, "mean_states_per_eV_per_atom_in_ranges_from_the_fermi_level": {"−1.5 to 0 eV": 0.4, "−0.3 to 0 eV": 0.025, "0 to 0.3 eV": 0.14, "0 to 1.5 eV": 0.56}, "shares_at_the_fermi_level_percent": {"Fe 3d": 73, "P 3p": 7, "Cm 6d": 5, "Cm 5f": 3, "O 2p": 1, "the rest": 9}, "states_at_the_fermi_level_per_eV_per_atom_of_its_element": {"Cm 6d": 0.008, "Cm 5f": 0.005, "Fe 3d": 0.1, "P 3p": 0.01, "O 2p": 0.002}}, "structure": {"origin_choice": 2, "cell": {"a": 3.892, "c": 8.359}, "sites": [["Cm", "2c", 0.25, 0.25, 0.3536], ["Fe", "2a", 0.75, 0.25, 0], ["P", "2c", 0.25, 0.25, 0.8522], ["O", "2b", 0.75, 0.25, 0.5]], "relaxed_in": "r²SCAN", "starting_structure": "a guess, made by putting other elements into another crystal's structure, with its cell estimated from like compounds, by learned potentials and a fit to DFT's volumes"}, "ground_state": {"method": "r²SCAN", "program": "our DFT code", "energy_above_hull_meV_per_atom": 0, "magnetic_order": "antiferromagnetic", "kind_of_order_is_decided_in_this_method": false}, "notes_on_the_results": {"notes": ["Within 1.5 eV of the Fermi level the density of states, per eV and atom and averaged over about 0.1 eV, is highest (0.97) at +1.20 eV. Within 1.5 eV of the Fermi level it is lowest (0.023) at −0.10 eV.", "The remaining notes are on the crystal's structure and ground state.", "In its magnetic order, a distortion strains the crystal by up to 1.0% and shifts atoms by up to 0.01 Å, which is averaged out in the structure that is given.", "Its orders lie further apart than couplings of spins could put them, mostly by their fillings of the 5f orbitals, so the order is in doubt."]}, "run_times": {"this_property": ["Our DFT code, r²SCAN single point with density of states (16 atoms, 144 k-points, 1,152-point k-mesh for the density of states, spin-polarised): 3.4 min on 16 vCPUs (Intel Xeon)."]}}